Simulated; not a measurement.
{"formula": "PrFeSi", "space_group": "P4/nmm", "property": "electric field gradients and quadrupole couplings", "method": {"name": "r²SCAN", "program": "our DFT code", "known_error": "In our tests on 74 crystals, none a known magnet or with a U, 83 quadrupole couplings lay typically 10% from the measured ones, but small ones can be far off, and in four salts with nearly degenerate d orbitals Fe's Mössbauer splittings were mostly 1.6 to 3 times too large."}, "notes": ["The gradients are for atoms at rest. Vzz is the tensor's principal value of largest size.", "The gradients are those of the magnetic state, whose order, uneven filling of the orbitals or slight distortion can give a site a gradient or an asymmetry that the structure's symmetry forbids. Where it makes a site's atoms differ, the largest is given.", "In our tests on five metals of lanthanides with 4f in the core, each relaxed in both codes, our DFT code's and VASP's gradients at atoms other than the lanthanide and Pt differed by up to a quarter, and small ones and their asymmetries by more.", "The remaining notes are on the crystal's structure and ground state.", "Pr is calculated as trivalent, with its 4f electrons held in the core, so their moment and levels are left out. Its PAW file is pslibrary's, regenerated with an added f projector that was set by agreement with VASP.", "r²SCAN puts the magnetic metals Cr, Fe and Co too low in energy beside many of their compounds, so one that has been made can seem unstable, most of all where that element is among its competing phases.", "r²SCAN can give a metal moments that are too large, or that the real one lacks, and can choose the wrong order."], "caution": "Some of these results are doubtful; see the notes after them.", "values": {"sites": {"Pr": {"Vzz_1e21_V_per_m2": null}, "Fe": {"Vzz_1e21_V_per_m2": -0.72, "asymmetry": 0.13, "Vzz_axis": "at right angles to c"}, "Si": {"Vzz_1e21_V_per_m2": 0.95, "asymmetry": 0.15}}}, "structure": {"origin_choice": 2, "cell": {"a": 4.17, "c": 6.925}, "sites": [["Pr", "2c", 0.25, 0.25, 0.3226], ["Fe", "2a", 0.75, 0.25, 0], ["Si", "2c", 0.25, 0.25, 0.8214]], "relaxed_in": "r²SCAN", "starting_structure": "a calculated one from the Materials Project"}, "ground_state": {"method": "r²SCAN", "program": "our DFT code", "energy_above_hull_meV_per_atom": 70, "magnetic_order_without_4f_moments": "antiferromagnetic"}, "notes_on_the_results": {"notes": ["In 10²¹ V/m², Vzz comes out as +3.21 (asymmetry 0.29) at Pr. That isn't given as a value, since the 4f electrons are frozen as a round shell, which leaves out their own gradient.", "By Löwdin's projections, Fe's d orbitals hold 6.78 electrons, and dxy + dx²−y² − (dxz + dyz)/2 − dz² is +0.01, with z along the axis of Vzz. These counts move charge from anions to cations, so they compare only between sites with like neighbours, and to about 0.03 electron. A positive imbalance makes Vzz more positive, but uneven p orbitals, which aren't counted, often outweigh it.", "At Si, a coarser mesh of k-points may change the gradient by up to a quarter, or by 0.04 × 10²¹ V/m² where it is small.", "The remaining notes are on the crystal's structure and ground state.", "In its magnetic order, a distortion strains the crystal by up to 0.7%, which is averaged out in the structure that is given."]}, "run_times": {"this_property": ["Our DFT code, r²SCAN single point with electric field gradients, 2 runs (12 atoms, spin-polarised): 48 s (360 k-points) and 52 s (784 k-points) on 16 vCPUs (AMD EPYC).", "Our DFT code, r²SCAN single point (12 atoms, 360 k-points, spin-polarised): 34 s on 16 vCPUs (AMD EPYC).", "Together these used 36 vCPU-minutes."]}}